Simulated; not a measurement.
{"formula": "CsLiHgBr4", "space_group": "P2_1/m", "property": "band gap", "method": {"name": "HSE06, without phonons or spin–orbit coupling, but for the values that name the coupling", "program": "dft", "known_error": "In our tests on 150 semiconductors to which it gave 1 to 4 eV, HSE06 missed the measured gap by 0.3 eV on average, and was up to about 1 eV too narrow in ionic ones."}, "notes": ["The change that spin–orbit coupling makes to the gap is from HSE06 made self-consistent with it.", "In our tests on 16 gaps under 4 eV, HSE06 with the coupling was 0.2 eV narrower than measured on average, and it can be 1 eV narrower in an ionic crystal."], "structure": {"cell": {"a": 6.493, "b": 7.488, "c": 9.525, "beta": 104.73}, "sites": [["Cs", "2e", 0.2415, 0.25, 0.0729], ["Li", "2e", 0.3432, 0.25, 0.6878], ["Hg", "2e", 0.8254, 0.25, 0.6168], ["Br", "2e", 0.4503, 0.25, 0.4537], ["Br", "2e", 0.673, 0.25, 0.8866], ["Br", "4f", 0.1043, -0.0074, 0.7132]], "relaxed_in": "r²SCAN+rVV10", "starting_structure": "a calculated one from the Alexandria database"}, "values": {"band_gap_eV": 3.35, "gap_type": "direct", "valence_top_at": "Γ", "conduction_bottom_at": "Γ", "least_direct_gap_eV": 3.35, "band_gap_with_spin_orbit_eV": 3.28, "least_direct_gap_with_spin_orbit_eV": 3.28}, "ground_state": {"method": "r²SCAN+rVV10", "program": "dft", "energy_above_hull_meV_per_atom": 30, "band_gap_eV": 2.59, "band_gap_with_spin_orbit_eV": 2.54, "magnetic_order": "none"}, "run_times": {"this_property": ["HSE06 single point with band energies (14 atoms, 24 k-points, bands at 4 k-points): 31 s on 16 vCPUs (Intel Xeon).", "HSE06 single point (14 atoms, 12 k-points): 9 s on 16 vCPUs (Intel Xeon).", "HSE06+SOC single point (14 atoms, 12 k-points): 76 s on 16 vCPUs (Intel Xeon).", "Together these used 31 vCPU-minutes."]}}